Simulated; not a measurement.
{"material": "amorphous AlGaO₃ on monolayer WS₂", "family": "amorphous insulators on monolayer channels", "design": {"channel": "WS2", "host": "Al", "guest": "Ga", "share": 0.5, "nitrogen": 0}, "what": "one periodic stack of amorphous AlGaO₃ and monolayer WS₂, with two interfaces", "formula": "Al27Ga27W12H8O85S24", "method": "A stack is periodic, with one perfect trigonal prismatic sheet of 12 formula units between the two faces of a film of the insulator. The film was melted and quenched alone by the learned potential PET-MAD, with every mass set to 25 u, and four hydrogens on each face, which extra anions balance (two H₂O in an oxide). Restraints kept it within 21 Å, the anions apart, and each hydrogen on an anion near its face. That potential, with D3's dispersion, laid the sheet on the film and set the stack's height. Then r²SCAN+rVV10 relaxed its atoms for up to about eight steps at Γ, and r²SCAN at one other k-point lined up the sheet and the film's middle by the potentials at their atoms. The insulator's edges are medians over 6 cells of the glass alone, which PET-MAD quenched and r²SCAN relaxed. They are from PBE0 with 1/ε∞ of exact exchange, in one snapshot of PET-MAD's zero-point and 300 K vibrations. The sheet is cut from the 2H crystal, as r²SCAN+rVV10 relaxes that. Its edges are the free sheet's in HSE06, each moved as spin–orbit coupling moves r²SCAN's. The code is our DFT code, but for the crystal, the spin–orbit shifts and the glass's ε∞, which are VASP's.", "check_against_measurements": {"summary": "This method failed its check, against 20 barriers for holes by photoemission on MoS₂ and WS₂ of one or more layers. A change of insulator was 1.31 eV off (root mean square), where 0.5 was allowed and predicting no change gives 1.28. The values were 1.0 eV off, and the worst, one each of TiO₂ and ZnO, 2.5 eV. Three changes of channel on silica were 0.95 eV off, against 0.57. Six conduction edges by internal photoemission were from 0.4 eV too low to 1.4 eV too high. These figures are from before hydrogen was tethered to the anions in the melt. The channel's gap, which the barrier for electrons subtracts, is unchecked, as are the density, the permittivity and the bonds.", "properties": {}}, "caveats": ["The barriers rest on the dipoles of the film's faces, which the potential and the assumed amount of hydrogen set, and the standard errors leave that out. The potential feels no long-range field, and nothing keeps a film unpolarised. So a stack's barriers are for the film's middle, between faces whose own can differ by 2 eV. An insulator that is grown on a sheet may meet it quite differently, and its screening of the sheet's gap isn't included.", "A stack has a gap if r²SCAN gives it over 0.3 eV at its one k-point. The others are averaged in, and the mean is unsound if they are the majority.", "By our own rule, a cell is partly crystallised if its cations' strongest Bragg peak is over half a perfect crystal's. Glassy ones have 0.15 to 0.4 of it, and some lie between.", "The hybrid's gaps of these glasses can miss those of real films by about 2 eV either way. Silica's is 9.9 eV against a measured 8.9 (Afanas'ev and Stesmans, 2000).", "The quick quench leaves defects in some films, such as molecules of water, or silicon with under four anions."], "against_photoemission": "This very pair wasn't compared. In the check's Al₂O₃ on monolayer WS₂, the barrier for holes is 0.32 eV above one group's measured value. This design may miss by another amount.", "this_stack": {"electron_barrier_ev": 1.025, "hole_barrier_ev": 2.711, "r2scan_gap_at_one_k_point_ev": 2.435}, "mean_of_all_stacks": {"electron_barrier_ev": 0.627, "hole_barrier_ev": 3.11, "percent_with_a_gap": 100.0}, "partly_crystallised": false, "strongest_bragg_peak_of_the_cations": 0.165, "closest_pair_across_without_hydrogen": {"atoms": "S–O", "angstrom": 2.85}, "hydrogens_on_no_anion": 0, "oxygens_with_two_or_more_hydrogens": 0, "quench_ps": 14.7, "structure_from_learned_potential": {"lattice_angstrom": [[10.97, 0.0, 0.0], [-5.485, 9.5, 0.0], [0.0, 0.0, 24.064]], "sites_fractional": [["W", 0.1526, 0.6506, 0.071], ["S", 0.8193, 0.3166, 0.0062], ["S", 0.8196, 0.3174, 0.1363], ["W", 0.32, 0.9832, 0.0713], ["S", 0.9867, 0.6506, 0.006], ["S", 0.9863, 0.6502, 0.1362], ["W", 0.1533, 0.1503, 0.0718], ["S", 0.8206, 0.817, 0.0069], ["S", 0.82, 0.8175, 0.1362], ["W", 0.3196, 0.4842, 0.072], ["S", 0.9873, 0.1507, 0.0063], ["S", 0.9869, 0.1519, 0.1358], ["W", 0.4868, 0.8172, 0.0713], ["S", 0.1525, 0.4826, 0.0073], ["S", 0.1508, 0.4844, 0.1355], ["W", 0.4873, 0.3169, 0.0717], ["S", 0.154, 0.984, 0.0064], ["S", 0.1533, 0.9836, 0.1363], ["W", 0.6531, 0.6501, 0.0714], ["S", 0.3206, 0.3177, 0.0077], ["S", 0.32, 0.3179, 0.1367], ["W", 0.8201, 0.9841, 0.0714], ["S", 0.4857, 0.65, 0.0065], ["S", 0.4869, 0.651, 0.1365], ["W", 0.6531, 0.1502, 0.0714], ["S", 0.3201, 0.8165, 0.0064], ["S", 0.3195, 0.8166, 0.1363], ["W", 0.8195, 0.4837, 0.0711], ["S", 0.486, 0.1497, 0.0065], ["S", 0.4861, 0.1496, 0.1364], ["W", 0.9869, 0.8171, 0.0713], ["S", 0.6529, 0.4836, 0.0063], ["S", 0.6536, 0.4844, 0.1366], ["W", 0.9853, 0.3167, 0.0713], ["S", 0.6533, 0.9839, 0.006], ["S", 0.6537, 0.9842, 0.1364], ["Ga", 0.6628, 0.5373, 0.7429], ["O", 0.1942, 0.3838, 0.6768], ["O", 0.7572, 0.1589, 0.278], ["O", 0.2593, 0.2944, 0.8833], ["O", 0.1478, 0.1912, 0.7483], ["O", 0.4491, 0.2542, 0.3792], ["O", 0.4004, 0.9354, 0.3038], ["Al", 0.569, 0.3519, 0.3193], ["O", 0.7833, 0.2945, 0.7732], ["O", 0.515, 0.2225, 0.8719], ["Al", 0.7238, 0.4963, 0.4966], ["O", 0.6125, 0.565, 0.5068], ["Al", 0.4703, 0.5555, 0.3486], ["O", 0.8776, 0.7051, 0.3801], ["Ga", 0.8571, 0.5384, 0.383], ["Ga", 0.2972, 0.7869, 0.8376], ["O", 0.734, 0.1505, 0.8578], ["O", 0.0397, 0.5904, 0.4081], ["O", 0.6234, 0.9334, 0.3282], ["O", 0.6506, 0.359, 0.5459], ["O", 0.0875, 0.0491, 0.5526], ["O", 0.6815, 0.3637, 0.6609], ["Al", 0.7422, 0.7717, 0.6213], ["O", 0.3608, 0.631, 0.3304], ["Ga", 0.7802, 0.2903, 0.6945], ["O", 0.7732, 0.9063, 0.5721], ["O", 0.1002, 0.311, 0.5741], ["Ga", 0.9423, 0.8411, 0.7053], ["O", 0.962, 0.3438, 0.6791], ["O", 0.1503, 0.6985, 0.2768], ["O", 0.4144, 0.6426, 0.7191], ["Al", 0.5769, 0.2407, 0.4186], ["O", 0.6905, 0.5861, 0.6158], ["O", 0.2609, 0.6099, 0.6112], ["Ga", 0.3596, 0.9349, 0.6019], ["Al", 0.5363, 0.7512, 0.7713], ["O", 0.0253, 0.402, 0.3218], ["O", 0.168, 0.8263, 0.5922], ["O", 0.8872, 0.9423, 0.3529], ["O", 0.9009, 0.0952, 0.5007], ["Ga", 0.348, 0.4495, 0.7202], ["O", 0.4965, 0.4233, 0.7024], ["O", 0.8462, 0.6568, 0.8583], ["O", 0.4942, 0.1253, 0.475], ["O", 0.2179, 0.554, 0.892], ["O", 0.8699, 0.4416, 0.8744], ["Ga", 0.794, 0.4925, 0.6007], ["O", 0.6964, 0.4263, 0.43], ["Ga", 0.3421, 0.6692, 0.5369], ["O", 0.6485, 0.1785, 0.3696], ["Al", 0.2237, 0.0718, 0.7425], ["Al", 0.0356, 0.2261, 0.7003], ["Al", 0.449, 0.341, 0.8427], ["O", 0.6334, 0.6669, 0.7867], ["O", 0.2958, 0.9106, 0.8873], ["O", 0.5308, 0.2068, 0.2735], ["Al", 0.0933, 0.445, 0.6242], ["O", 0.3029, 0.1556, 0.8116], ["Ga", 0.3706, 0.5495, 0.8653], ["Ga", 0.463, 0.2238, 0.5334], ["Ga", 0.4407, 0.8168, 0.3506], ["Ga", 0.0926, 0.9379, 0.6081], ["Al", 0.2605, 0.3241, 0.5482], ["Ga", 0.0881, 0.0234, 0.3507], ["O", 0.8793, 0.6054, 0.5301], ["O", 0.3566, 0.8312, 0.4176], ["O", 0.7666, 0.4178, 0.3239], ["Ga", 0.9749, 0.717, 0.8017], ["O", 0.3352, 0.2628, 0.4947], ["Ga", 0.9517, 0.1078, 0.5738], ["Al", 0.6874, 0.6616, 0.8573], ["O", 0.1582, 0.6096, 0.5073], ["O", 0.8871, 0.179, 0.3725], ["O", 0.3834, 0.9543, 0.7877], ["Al", 0.0543, 0.474, 0.4575], ["Ga", 0.8388, 0.176, 0.4503], ["O", 0.984, 0.5244, 0.6013], ["O", 0.1835, 0.2294, 0.3505], ["Ga", 0.1817, 0.556, 0.2873], ["Al", 0.813, 0.0353, 0.3151], ["O", 0.2268, 0.4534, 0.2414], ["Al", 0.831, 0.2933, 0.3279], ["O", 0.5292, 0.479, 0.3021], ["O", 0.4062, 0.1324, 0.7087], ["O", 0.5177, 0.5141, 0.8814], ["O", 0.7633, 0.8349, 0.6932], ["O", 0.1612, 0.8929, 0.3638], ["Al", 0.7266, 0.9053, 0.5016], ["O", 0.4218, 0.1242, 0.5996], ["Al", 0.1761, 0.2633, 0.8157], ["O", 0.3596, 0.5069, 0.5289], ["Al", 0.7906, 0.7915, 0.3942], ["Ga", 0.4889, 0.0048, 0.7211], ["O", 0.9413, 0.0687, 0.2637], ["Ga", 0.4983, 0.592, 0.4596], ["O", 0.1248, 0.3768, 0.4312], ["Al", 0.215, 0.869, 0.2979], ["O", 0.6681, 0.0069, 0.46], ["O", 0.0349, 0.3101, 0.8266], ["Ga", 0.5235, 0.5353, 0.578], ["O", 0.7031, 0.8152, 0.8842], ["O", 0.8897, 0.1164, 0.7502], ["Ga", 0.7562, 0.0014, 0.6977], ["Al", 0.4811, 0.2729, 0.6564], ["O", 0.8344, 0.85, 0.4645], ["O", 0.6009, 0.9214, 0.7492], ["Al", 0.0768, 0.3022, 0.366], ["O", 0.0624, 0.8961, 0.7712], ["Ga", 0.032, 0.9524, 0.482], ["O", 0.3376, 0.4238, 0.7992], ["O", 0.8577, 0.6476, 0.7361], ["O", 0.3916, 0.4518, 0.4093], ["O", 0.5397, 0.6978, 0.6148], ["O", 0.92, 0.7968, 0.6284], ["Ga", 0.055, 0.4847, 0.854], ["Al", 0.2982, 0.2577, 0.4153], ["Al", 0.3752, 0.058, 0.845], ["Al", 0.0596, 0.6767, 0.5464], ["O", 0.5244, 0.7565, 0.4925], ["O", 0.1063, 0.6549, 0.8144], ["O", 0.1017, 0.8253, 0.4876], ["Al", 0.8573, 0.1979, 0.8036], ["O", 0.4012, 0.3432, 0.5992], ["O", 0.4061, 0.8682, 0.6637], ["O", 0.6147, 0.4121, 0.8025], ["Ga", 0.6943, 0.3122, 0.8376], ["O", 0.6626, 0.1034, 0.6777], ["Ga", 0.1562, 0.7847, 0.4215], ["Al", 0.4084, 0.7081, 0.6535], ["O", 0.14, 0.0765, 0.4283], ["O", 0.9305, 0.0969, 0.6494], ["Al", 0.5811, 0.0764, 0.3056], ["O", 0.4247, 0.7218, 0.8291], ["O", 0.6048, 0.6932, 0.3906], ["O", 0.1621, 0.9952, 0.2764], ["O", 0.4088, 0.8686, 0.5417], ["O", 0.8756, 0.3499, 0.4666], ["Ga", 0.4823, 0.9451, 0.4728], ["O", 0.1298, 0.0017, 0.6787], ["H", 0.4369, 0.1627, 0.2583], ["H", 0.9543, 0.1392, 0.2371], ["H", 0.3263, 0.4866, 0.2418], ["H", 0.1072, 0.0017, 0.2464], ["H", 0.7464, 0.8466, 0.92], ["H", 0.8652, 0.534, 0.8748], ["H", 0.7172, 0.0989, 0.892], ["H", 0.2317, 0.255, 0.9201]]}, "structure_after_r2scan": {"lattice_angstrom": [[10.97, 0.0, 0.0], [-5.485, 9.5, 0.0], [0.0, 0.0, 24.064]], "sites_fractional": [["W", 0.0596, 0.5529, 0.0704], ["S", 0.725, 0.2196, 0.0049], ["S", 0.7265, 0.2199, 0.1356], ["W", 0.2262, 0.8863, 0.071], ["S", 0.8931, 0.5538, 0.0055], ["S", 0.8931, 0.5526, 0.1359], ["W", 0.0582, 0.0516, 0.071], ["S", 0.7274, 0.7192, 0.0051], ["S", 0.7256, 0.7198, 0.1355], ["W", 0.2255, 0.3871, 0.0703], ["S", 0.8932, 0.0526, 0.0049], ["S", 0.8908, 0.0524, 0.1352], ["W", 0.3925, 0.72, 0.0698], ["S", 0.0588, 0.3864, 0.0047], ["S", 0.0579, 0.385, 0.1353], ["W", 0.3936, 0.2199, 0.0715], ["S", 0.0599, 0.8862, 0.0055], ["S", 0.0592, 0.886, 0.1365], ["W", 0.5603, 0.5529, 0.0698], ["S", 0.2255, 0.2179, 0.007], ["S", 0.2253, 0.2204, 0.1362], ["W", 0.7255, 0.8859, 0.0699], ["S", 0.3933, 0.553, 0.0049], ["S", 0.3944, 0.5537, 0.1343], ["W", 0.5593, 0.0532, 0.0705], ["S", 0.2255, 0.721, 0.0051], ["S", 0.2267, 0.7189, 0.1358], ["W", 0.7262, 0.3864, 0.0704], ["S", 0.3923, 0.0537, 0.0061], ["S", 0.3934, 0.0529, 0.1366], ["W", 0.8933, 0.7199, 0.0709], ["S", 0.559, 0.385, 0.0052], ["S", 0.5607, 0.3878, 0.136], ["W", 0.8921, 0.2196, 0.0698], ["S", 0.5591, 0.8871, 0.0046], ["S", 0.5591, 0.8857, 0.1354], ["Ga", 0.6858, 0.5581, 0.7439], ["O", 0.2203, 0.4105, 0.6746], ["O", 0.7762, 0.184, 0.2784], ["O", 0.3124, 0.3271, 0.8864], ["O", 0.1874, 0.2297, 0.7451], ["O", 0.467, 0.2782, 0.3793], ["O", 0.4193, 0.9588, 0.3042], ["Al", 0.5858, 0.3753, 0.319], ["O", 0.8172, 0.3207, 0.7741], ["O", 0.5327, 0.243, 0.8696], ["Al", 0.7458, 0.5179, 0.4969], ["O", 0.6344, 0.587, 0.5071], ["Al", 0.4875, 0.5794, 0.3488], ["O", 0.8958, 0.7289, 0.3805], ["Ga", 0.8762, 0.5625, 0.383], ["Ga", 0.3223, 0.8092, 0.8375], ["O", 0.7637, 0.1709, 0.8571], ["O", 0.0591, 0.6157, 0.4087], ["O", 0.6433, 0.9578, 0.3276], ["O", 0.6721, 0.3813, 0.5466], ["O", 0.1062, 0.0718, 0.5518], ["O", 0.7042, 0.3843, 0.6613], ["Al", 0.7642, 0.7934, 0.6208], ["O", 0.3768, 0.6531, 0.3297], ["Ga", 0.8064, 0.3152, 0.6955], ["O", 0.7944, 0.9274, 0.5718], ["O", 0.1221, 0.3351, 0.5736], ["Ga", 0.9639, 0.856, 0.7036], ["O", 0.988, 0.3696, 0.68], ["O", 0.163, 0.7257, 0.2797], ["O", 0.4338, 0.6584, 0.7207], ["Al", 0.5937, 0.2633, 0.4186], ["O", 0.7115, 0.6072, 0.6164], ["O", 0.2838, 0.6357, 0.6113], ["Ga", 0.3828, 0.9571, 0.6031], ["Al", 0.5572, 0.7683, 0.7719], ["O", 0.0431, 0.4277, 0.3231], ["O", 0.1912, 0.8504, 0.5926], ["O", 0.9067, 0.9668, 0.3511], ["O", 0.9171, 0.12, 0.5016], ["Ga", 0.3661, 0.4618, 0.7221], ["O", 0.5194, 0.4427, 0.7037], ["O", 0.8774, 0.6831, 0.8576], ["O", 0.5124, 0.1489, 0.4754], ["O", 0.2411, 0.5642, 0.8974], ["O", 0.896, 0.4578, 0.8749], ["Ga", 0.8166, 0.5156, 0.6013], ["O", 0.7151, 0.4482, 0.4301], ["Ga", 0.3644, 0.6937, 0.5374], ["O", 0.6659, 0.2021, 0.3696], ["Al", 0.242, 0.0898, 0.7406], ["Al", 0.0628, 0.2517, 0.6991], ["Al", 0.4934, 0.3863, 0.8497], ["O", 0.6624, 0.6929, 0.7871], ["O", 0.3157, 0.9284, 0.8878], ["O", 0.5486, 0.2296, 0.2734], ["Al", 0.1174, 0.4696, 0.6243], ["O", 0.2926, 0.1523, 0.814], ["Ga", 0.3975, 0.5718, 0.8689], ["Ga", 0.4833, 0.2476, 0.5347], ["Ga", 0.4607, 0.84, 0.3503], ["Ga", 0.1138, 0.9612, 0.6069], ["Al", 0.2825, 0.3485, 0.5486], ["Ga", 0.108, 0.0527, 0.35], ["O", 0.9014, 0.6277, 0.53], ["O", 0.3752, 0.8547, 0.4173], ["O", 0.7841, 0.4421, 0.3238], ["Ga", 0.0015, 0.7325, 0.8001], ["O", 0.3558, 0.2862, 0.4949], ["Ga", 0.9723, 0.1317, 0.5737], ["Al", 0.7272, 0.7022, 0.8571], ["O", 0.1804, 0.6354, 0.5075], ["O", 0.9056, 0.2043, 0.3734], ["O", 0.4098, 0.9781, 0.7892], ["Al", 0.0748, 0.4998, 0.458], ["Ga", 0.8562, 0.2013, 0.451], ["O", 0.0067, 0.5484, 0.602], ["O", 0.2049, 0.2589, 0.3505], ["Ga", 0.1959, 0.5839, 0.288], ["Al", 0.8342, 0.0635, 0.3151], ["O", 0.2329, 0.4931, 0.2338], ["Al", 0.8491, 0.3185, 0.3282], ["O", 0.544, 0.5011, 0.302], ["O", 0.4252, 0.1526, 0.7101], ["O", 0.5598, 0.5583, 0.8845], ["O", 0.7898, 0.8576, 0.6925], ["O", 0.1812, 0.922, 0.3648], ["Al", 0.7468, 0.93, 0.5016], ["O", 0.4457, 0.1466, 0.6008], ["Al", 0.2166, 0.2763, 0.8176], ["O", 0.3821, 0.5313, 0.5298], ["Al", 0.8099, 0.8171, 0.3931], ["Ga", 0.5133, 0.0257, 0.7224], ["O", 0.9751, 0.1141, 0.2673], ["Ga", 0.5216, 0.6166, 0.4601], ["O", 0.1441, 0.4016, 0.4319], ["Al", 0.235, 0.8981, 0.299], ["O", 0.6862, 0.031, 0.4601], ["O", 0.0697, 0.3267, 0.8287], ["Ga", 0.5448, 0.5576, 0.5785], ["O", 0.7555, 0.865, 0.8797], ["O", 0.9204, 0.1384, 0.7503], ["Ga", 0.7818, 0.0234, 0.6991], ["Al", 0.5043, 0.2941, 0.6577], ["O", 0.855, 0.8772, 0.4632], ["O", 0.6234, 0.9384, 0.7494], ["Al", 0.0951, 0.3275, 0.3668], ["O", 0.0879, 0.9086, 0.7667], ["Ga", 0.0519, 0.9769, 0.4812], ["O", 0.3745, 0.4462, 0.8025], ["O", 0.88, 0.6628, 0.7351], ["O", 0.4116, 0.4773, 0.4102], ["O", 0.5618, 0.7195, 0.6161], ["O", 0.9425, 0.8151, 0.6266], ["Ga", 0.084, 0.5004, 0.8561], ["Al", 0.3176, 0.2836, 0.4156], ["Al", 0.3878, 0.0774, 0.8455], ["Al", 0.0815, 0.7008, 0.5471], ["O", 0.5471, 0.7805, 0.4931], ["O", 0.133, 0.6702, 0.8156], ["O", 0.1225, 0.8512, 0.4878], ["Al", 0.8917, 0.2218, 0.804], ["O", 0.4229, 0.3643, 0.5993], ["O", 0.429, 0.8894, 0.665], ["O", 0.6453, 0.438, 0.805], ["Ga", 0.7184, 0.3281, 0.8371], ["O", 0.6875, 0.1271, 0.6807], ["Ga", 0.1755, 0.8099, 0.4213], ["Al", 0.4297, 0.7274, 0.6552], ["O", 0.1577, 0.1045, 0.428], ["O", 0.9511, 0.1227, 0.6489], ["Al", 0.5996, 0.1001, 0.3056], ["O", 0.4486, 0.7418, 0.8311], ["O", 0.6236, 0.7181, 0.3899], ["O", 0.1869, 0.0267, 0.2766], ["O", 0.431, 0.8931, 0.5419], ["O", 0.8962, 0.3762, 0.4678], ["Ga", 0.5005, 0.9691, 0.4727], ["O", 0.1476, 0.0289, 0.6768], ["H", 0.4557, 0.1853, 0.2571], ["H", 0.9926, 0.1896, 0.2424], ["H", 0.3238, 0.5017, 0.2399], ["H", 0.1372, 0.0371, 0.2455], ["H", 0.8049, 0.9025, 0.914], ["H", 0.894, 0.5496, 0.876], ["H", 0.7215, 0.0878, 0.88], ["H", 0.2834, 0.2797, 0.9222]]}, "definitions": "The barrier for holes is the channel's valence edge less the insulator's, and that for electrons is the insulator's conduction edge less the channel's. By our own rule, the glass's valence edge passes over one filled level for every 20 anions, which in oxides usually puts it 0.2 to 0.7 eV under the highest, and with nitrogen can put it further. Its conduction edge passes over up to as many empty levels that are spread over fewer than ten atoms.", "run_times": ["r²SCAN and HSE06 on the channel in our DFT code, 2 runs (3 to 12 atoms): 22 to 28 s each on 16 vCPUs (AMD EPYC, Intel Xeon).", "melt, quench and vibrations of the glass with PET-MAD, 6 runs (125 atoms): 2,563 to 3,198 s each on 4 vCPUs (AMD EPYC).", "r²SCAN relaxation of the glass in our DFT code, 6 runs (125 atoms): 83 to 258 s each on 16 vCPUs (AMD EPYC).", "levels of the glass in our DFT code, once with HSE06 and twice with dielectric-dependent PBE0, 6 runs (125 atoms): 264 to 330 s each on 16 vCPUs (AMD EPYC).", "melt and quench of the film with PET-MAD, 16 runs (147 atoms): 2,239 to 4,071 s each on 4 vCPUs (AMD EPYC).", "relaxation of the sheet on the film with PET-MAD and D3, 16 runs (183 atoms): 421 to 1,337 s each on 4 vCPUs (AMD EPYC).", "r²SCAN+rVV10 relaxation of the stack in our DFT code, 16 runs (183 atoms): 69 to 133 s each on 16 vCPUs (AMD EPYC, Intel Xeon)."]}